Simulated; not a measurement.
{"formula": "Ga2Te2Se", "space_group": "Cc", "property": "electric field gradients and quadrupole couplings", "method": {"name": "r²SCAN+rVV10", "program": "dft", "known_error": "In our tests on 74 crystals, 83 quadrupole couplings of various elements lay typically 10% from the measured ones, and within 25% four times in five, though small ones can be far off."}, "notes": ["The gradients are for atoms at rest. Vzz is the tensor's principal value of largest size. A coupling is the size of eQVzz/h, for the isotope's tabulated quadrupole moment Q (Stone, IAEA, INDC(NDS)-0833, 2021). A site's number counts its element's sites in the structure's order.", "Spin–orbit coupling is left out, which can move the gradients at and beside Te. In our tests it moved some heavy elements' by next to nothing, and Bi's in Bi₂Se₃ by over half.", "The remaining notes are on the crystal's structure and ground state.", "Without spin–orbit coupling, a narrow gap in r²SCAN+rVV10 of a compound of Sb, Te, Hg or Tl can be too wide as well as too narrow."], "values": {"sites": {"Ga1": {"Vzz_1e21_V_per_m2": -4.73, "asymmetry": 0.1, "Vzz_axis": "towards a neighbouring Te", "isotope": "69Ga", "quadrupole_coupling_size_MHz": 19.6, "highest_NQR_line_MHz": 9.79}, "Ga2": {"Vzz_1e21_V_per_m2": -4.23, "asymmetry": 0.57, "Vzz_axis": "towards a neighbouring Te", "isotope": "69Ga", "quadrupole_coupling_size_MHz": 17.5, "highest_NQR_line_MHz": 9.22}, "Te1": {"Vzz_1e21_V_per_m2": -26.9, "asymmetry": 0.3}, "Te2": {"Vzz_1e21_V_per_m2": -52.6, "asymmetry": 0.4}, "Se": {"Vzz_1e21_V_per_m2": -19.4, "asymmetry": 0.25}}}, "structure": {"cell": {"a": 12.217, "b": 7.265, "c": 7.649, "beta": 120.12}, "sites": [["Ga", "4a", 0, 0.0576, 0], ["Ga", "4a", 0.1741, 0.4068, 0.5036], ["Te", "4a", 0.0266, 0.4117, 0.1082], ["Te", "4a", 0.2167, 0.0955, 0.6778], ["Se", "4a", 0.3695, 0.4128, 0.1265]], "relaxed_in": "r²SCAN+rVV10", "starting_structure": "a calculated one from the Open Quantum Materials Database"}, "ground_state": {"method": "r²SCAN+rVV10", "program": "dft", "energy_above_hull_meV_per_atom": 30, "magnetic_order": "none"}, "notes_on_the_results": {"notes": ["By Löwdin's projections, Ga1's p orbital along the axis of Vzz holds 0.64 electrons, and the two across it 0.57 each on average; Ga2's p orbital along the axis of Vzz holds 0.66 electrons, and the two across it 0.61 each on average. These counts move charge from anions to cations, so they compare only between sites with like neighbours, and to about 0.03 electron. In our tests an imbalance of under 0.2 electron followed the gradient poorly.", "The remaining notes are on the crystal's structure and ground state.", "Another structure of this formula, one from OQMD in space group Cc too but with its atoms arranged differently, lies 15 meV per atom below the crystal."]}, "run_times": {"this_property": ["r²SCAN+rVV10 single point with electric field gradients (10 atoms, 135 k-points): 16 s on 16 vCPUs (AMD EPYC).", "r²SCAN+rVV10 single point (10 atoms, 135 k-points): 19 s on 16 vCPUs (AMD EPYC).", "Together these used 9.3 vCPU-minutes."]}}